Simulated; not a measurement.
{"material": "amorphous SrTiO₃", "defect": "O vacancy", "method": "These results are calculated by density functional theory, in the hybrid HSE06 unless a key names another functional. The film is modelled by 6 periodic cells, with no surface, which were chosen from 8 for a low energy and a wide gap. First the learned potential PET-MAD-S 1.6 quenched them from the melt at about 60 K/ps, with springs to keep hot anions from pairing. r²SCAN then aged each by keeping whichever of over 100 local disturbances lowered it, and r²SCAN+rVV10 relaxed it to zero stress. Plain r²SCAN then relaxed its atoms once more. Each site is a random O atom of a cell. The film only relaxes about the defect, and isn't melted or annealed with it. The search can move the defect by a bond or more, and to another place at each charge. Our plane-wave PAW DFT code relaxed each charge at fixed volume and spin, first in r²SCAN (500 eV) from distorted starts and from the neighbouring charges' structures, and then in HSE06 (450 eV) from the best of those, at Γ. Spin–orbit coupling and zero-point motion are left out. Charged cells have Kumagai and Oba's correction, and vertical levels that of Gake et al., both in our own code, with the film's dielectric constants from perturbation theory in r²SCAN, at Γ in one to three of its cells.", "known_error": "In our tests, mostly on vacancies, H and main-group guests in oxides and nitrides, a site's thermodynamic level in HSE06 moved by 0.05 eV in VASP at the same structures (root mean square), by 0.2 in a cell four times as large, and by 0.2 with 60% more starts, which moved a mean of six sites by 0.1. Most hardly moved, and a few by 1 eV or more. Those starts moved HSE06's vertical levels by 0.4 eV, and formation energies in both HSE06 and r²SCAN by 0.2, apart from two sites in Si₃N₄. Where we compared them, HSE06's gaps of such cells lay from about 1.5 eV under measured ones (SiO₂ and AlN) to about 1 over (Nb₂O₅), so whether a level near an edge is in a real film's gap isn't settled.", "check_against_measurements": "In HSE06, eleven vertical levels in amorphous oxides were 0.9 eV from measured absorption, photoemission and detrapping energies (root mean square), which misses our bar of 0.6, though an absorption also has the attraction that these leave out. The error in a change was 1.2 eV, against 2.1 for predicting none. HSE06's thermodynamic levels in two silicate glasses failed against redox potentials in melts: under 80% of pairs were in order, and changes were worse than predicting none. A melt compensates each charge and these cells don't, and the errors follow the defect's charge, by about 1 eV for each unit.", "definitions": "A level is the Fermi level at which two relaxed charges are equal in energy, whatever barrier lies between them. A vertical level keeps the atoms of its first charge, and has no attraction between electron and hole. Each method's edges are its own highest filled and lowest empty levels of the same cell with nothing added. They can be tail states, and they and the film's own traps can lie on the miscoordinated atoms that a fast quench leaves. U is the level at which a charge gains an electron less that at which it loses one. It is given only at sites where every carrier is on or beside the defect, so its mean needn't be the difference of the mean levels. A carrier counts as spread if under about half of it lies in a sphere of 15 atoms' volume. So small a cell can't hold a shallow, hydrogen-like state. A state with no unpaired electron is spin-restricted. Each method has its own state of each charge, which is the lowest that it found, except that one with a spread carrier has to be 0.7 eV lower to count, and one with a carrier trapped elsewhere 0.5 eV. Charges that weren't tried can be lower, as the film itself can trap further carriers. A bond is any contact within 0.45 Å of the covalent radii's sum that no third atom bridges at over 80°. Formation energies have the Fermi level at the method's own valence edge, and exchange atoms with O₂ molecules. They leave out what the glass itself gained, where undoing the defect shows a gain. That as first relaxed is of the vacancy where it was made, with no search. An atom's spin or share is that in its Voronoi cell.", "charges_tried": ["+2", "+1", "0", "−1", "−2"], "site": "2 of 6", "place_angstrom": [11.4, 7.83, 6.53], "bonds_of_the_O_that_was_there_in_r2scan": "Ti at 1.79, Sr at 2.41, Sr at 2.47, Sr at 2.53 Å", "the_host_cells_atoms_by_number_of_bonds_in_r2scan": {"O": {"3": 7, "4": 38, "5": 17, "6": 1}, "Sr": {"6": 3, "7": 11, "8": 7}, "Ti": {"5": 13, "6": 8}}, "structure_before_relaxing_made_from_the_r2scan_host": {"lattice_angstrom": [[11.534, 0.091, -0.098], [0.096, 11.229, 0.126], [-0.103, 0.135, 11.488]], "positions_angstrom": {"O1": [8.38, 7.95, 10.13], "O2": [4.61, 2.37, 6.83], "O3": [7.2, 2.28, 3.67], "O4": [6.76, 10.89, 2.74], "O5": [7.69, 5.24, 9.97], "O6": [11.36, -0.36, 6.58], "O7": [10.7, 9.31, 10.95], "O8": [5.67, 4.85, 3.62], "O9": [4.94, 5.02, 6.46], "O10": [11.54, 4.86, 2.62], "O11": [4.14, 9.87, 1.78], "O12": [8.51, 5.2, 7.33], "O13": [3.15, 4.48, 2.19], "O14": [4.56, 5.57, 9.33], "O15": [10.23, 6.51, 8.68], "O16": [1.41, 1.75, 7.36], "O17": [5.02, 7.64, 6.05], "O18": [3.76, 7.0, 0.78], "O19": [5.46, 4.65, 0.82], "O20": [0.33, 8.1, 3.6], "O21": [6.53, 7.17, 8.21], "O22": [9.81, 6.85, 0.97], "O23": [1.62, 9.09, 1.48], "O24": [8.96, 10.91, 8.82], "O25": [3.19, 9.41, 5.49], "O26": [11.47, 4.99, 6.57], "O27": [7.62, 8.98, 4.73], "O28": [4.01, 6.8, 3.72], "O29": [1.6, 4.91, 4.54], "O30": [1.08, 2.58, 1.64], "O31": [8.16, 2.4, 9.45], "O32": [10.43, 3.26, 4.6], "O33": [7.47, 1.26, 6.22], "O34": [4.3, 1.91, 1.58], "O35": [8.81, 4.68, 2.22], "O36": [8.95, 0.12, 3.73], "O37": [-1.6, 1.86, 7.68], "O38": [2.69, 11.01, 11.24], "O39": [9.75, 9.31, 2.16], "O40": [7.08, 6.46, 5.16], "O41": [8.62, 1.1, 1.15], "O42": [3.93, 11.09, 7.53], "O43": [9.85, 6.05, 4.87], "O44": [2.6, 3.55, 10.88], "O45": [1.91, 8.58, 10.61], "O46": [6.22, 7.1, 2.01], "O47": [0.29, 2.51, 9.98], "O48": [0.62, 5.16, 0.01], "O49": [7.99, 9.84, 0.37], "O50": [10.23, 3.5, 0.21], "O51": [2.38, 2.31, 4.07], "O52": [5.19, 2.52, 10.67], "O53": [3.86, 8.23, 8.31], "O54": [6.14, 9.72, 6.91], "O55": [5.38, 0.42, 4.87], "O56": [0.51, 10.89, 3.69], "O57": [8.76, 8.02, 7.04], "O58": [0.46, 11.06, 9.52], "O59": [2.68, 6.05, 7.46], "O60": [5.0, 9.24, 10.86], "O61": [0.21, 11.08, 0.99], "O62": [6.3, 0.81, 8.45], "Sr63": [5.18, 9.21, 3.76], "Sr64": [6.05, 3.64, 8.62], "Sr65": [1.92, 0.25, 5.49], "Sr66": [8.41, 7.09, 3.1], "Sr67": [1.54, 6.69, 1.9], "Sr68": [2.83, 1.34, 9.32], "Sr69": [2.33, 0.44, 1.95], "Sr70": [2.2, 6.3, 9.93], "Sr71": [10.47, 1.81, 2.69], "Sr72": [7.65, 3.33, 0.41], "Sr73": [10.14, 9.52, 5.13], "Sr74": [10.64, 9.05, 8.55], "Sr75": [5.95, 6.85, 10.92], "Sr76": [9.91, 0.92, 10.69], "Sr77": [8.11, 4.1, 5.07], "Sr78": [2.45, 3.83, 6.55], "Sr79": [1.92, 7.34, 5.42], "Sr80": [4.8, 2.63, 3.85], "Sr81": [10.02, 4.0, 8.96], "Sr82": [5.58, 0.08, 0.41], "Sr83": [6.84, 9.65, 9.26], "Ti84": [10.31, 6.44, 6.81], "Ti85": [1.03, 10.15, 11.15], "Ti86": [4.27, 9.33, 6.96], "Ti87": [4.43, 6.47, 7.77], "Ti88": [-0.35, 4.73, 4.76], "Ti89": [0.15, 9.56, 2.52], "Ti90": [4.87, 5.97, 2.19], "Ti91": [7.12, 8.12, 6.22], "Ti92": [3.61, 8.89, 0.33], "Ti93": [4.18, 3.4, 11.87], "Ti94": [9.34, 8.48, 0.13], "Ti95": [5.41, 0.78, 6.79], "Ti96": [8.18, 6.44, 8.71], "Ti97": [11.46, 0.96, 7.76], "Ti98": [0.76, 3.48, 11.42], "Ti99": [7.25, 0.69, 4.36], "Ti100": [10.25, 5.04, 1.25], "Ti101": [8.2, 1.19, 8.06], "Ti102": [8.43, 10.74, 2.06], "Ti103": [5.31, 6.03, 5.0], "Ti104": [1.8, 3.7, 3.04]}}, "gap_in_hse06_ev": 5.0, "gap_in_r2scan_ev": 3.65, "levels": [{"charges": "+2/+1", "above_valence_edge_in_hse06_ev": 3.76, "below_conduction_edge_in_hse06_ev": 1.25, "above_valence_edge_in_r2scan_ev": 2.93}, {"charges": "+1/0", "above_valence_edge_in_hse06_ev": 3.61, "below_conduction_edge_in_hse06_ev": 1.39, "above_valence_edge_in_r2scan_ev": 2.86}, {"charges": "0/−1", "above_valence_edge_in_hse06_ev": 4.23, "below_conduction_edge_in_hse06_ev": 0.77, "above_valence_edge_in_r2scan_ev": 3.49}, {"charges": "−1/−2", "above_valence_edge_in_hse06_ev": 4.49, "below_conduction_edge_in_hse06_ev": 0.51, "above_valence_edge_in_r2scan_ev": 3.72}, {"charges": "+2/0", "above_valence_edge_in_hse06_ev": 3.68, "below_conduction_edge_in_hse06_ev": 1.32, "above_valence_edge_in_r2scan_ev": 2.89}], "vertical_levels": [{"from_charge": "+1", "to_charge": "+2", "above_valence_edge_in_hse06_ev": 2.37, "below_conduction_edge_in_hse06_ev": 2.63}, {"from_charge": "0", "to_charge": "+1", "above_valence_edge_in_hse06_ev": 2.58, "below_conduction_edge_in_hse06_ev": 2.42}, {"from_charge": "−1", "to_charge": "0", "above_valence_edge_in_hse06_ev": 3.13, "below_conduction_edge_in_hse06_ev": 1.87}, {"from_charge": "−2", "to_charge": "−1", "above_valence_edge_in_hse06_ev": 3.38, "below_conduction_edge_in_hse06_ev": 1.62}], "u_by_charge_in_hse06_ev": {"+1": -0.14, "0": 0.62, "−1": 0.26}, "neutral_formation_energy_as_first_relaxed_in_hse06_ev": 5.97, "neutral_formation_energy_as_first_relaxed_in_r2scan_ev": 6.32, "gained_by_the_glass_itself_in_hse06_ev": 0.03, "states_in_hse06": [{"charge": "+2", "unpaired_electrons": 0, "lowest_of_the_charges_tried_at_fermi_levels": "below 3.68 eV", "formation_energy_in_hse06_ev": -1.98, "formation_energy_in_r2scan_ev": -0.12, "correction_included_in_hse06_ev": 0.36, "unpaired_electrons_tried_in_either_method": [0], "starts": {"HSE06": 1, "r²SCAN": 11}, "largest_force_ev_per_angstrom": 0.029, "relaxed_positions_of_atoms_that_moved_over_0.15_angstrom": {"O6": [11.46, -0.62, 6.61], "O12": [8.49, 5.08, 7.2], "O15": [10.09, 6.54, 8.58], "O20": [0.32, 8.19, 3.74], "O21": [6.78, 7.24, 8.16], "O26": [11.35, 5.25, 6.54], "O37": [-1.52, 1.69, 7.65], "O57": [9.05, 8.03, 6.71], "Sr67": [1.45, 6.72, 1.77], "Sr73": [10.07, 9.67, 5.06], "Sr77": [8.06, 4.08, 4.73], "Sr79": [2.05, 7.29, 5.29], "Sr81": [10.08, 3.91, 8.85], "Ti84": [9.75, 6.2, 6.69], "Ti96": [8.22, 6.52, 9.0], "Ti97": [11.51, 0.79, 7.71]}}, {"charge": "+1", "unpaired_electrons": 1, "carriers": "on or beside the defect", "formation_energy_in_hse06_ev": 1.78, "formation_energy_in_r2scan_ev": 2.8, "correction_included_in_hse06_ev": 0.07, "atoms_with_most_spin": [{"atom": "Ti84", "spin": 0.63, "from_where_the_vacancy_was_made_angstrom": 2.1, "bonds": "O at 1.85, O at 1.91, O at 1.96, O at 1.96, O at 2.15 Å"}], "unpaired_electrons_tried_in_either_method": [1], "starts": {"HSE06": 1, "r²SCAN": 18}, "largest_force_ev_per_angstrom": 0.039, "relaxed_positions_of_atoms_that_moved_over_0.15_angstrom": {"O6": [11.38, -0.57, 6.59], "O26": [11.48, 5.13, 6.51], "O57": [8.86, 8.07, 6.89], "Sr79": [2.03, 7.3, 5.32], "Ti84": [10.04, 6.27, 6.76], "Ti97": [11.45, 0.82, 7.71]}}, {"charge": "0", "unpaired_electrons": 0, "carriers": "on or beside the defect", "lowest_of_the_charges_tried_at_fermi_levels": "above 3.68 eV and below 4.23 eV", "formation_energy_in_hse06_ev": 5.39, "formation_energy_in_r2scan_ev": 5.66, "O_atoms_that_moved_over_1.2_angstrom_and_may_have_moved_the_defect": 2, "other_minima": [{"uncorrected_energy_over_this_in_hse06_ev": 0.35, "unpaired_electrons": 2}, {"uncorrected_energy_over_this_in_hse06_ev": 0.61, "unpaired_electrons": 0}], "unpaired_electrons_tried_in_either_method": [0, 2], "starts": {"HSE06": 3, "r²SCAN": 30}, "largest_force_ev_per_angstrom": 0.013, "relaxed_positions_of_atoms_that_moved_over_0.15_angstrom": {"O2": [4.7, 2.34, 6.69], "O7": [10.75, 9.16, 10.9], "O17": [3.27, 9.32, 5.43], "O18": [3.84, 7.14, 1.03], "O25": [-0.06, 7.71, 6.78], "O28": [4.1, 6.84, 3.89], "O33": [7.5, 1.06, 6.24], "O44": [2.64, 3.14, 10.98], "O48": [0.83, 5.12, -0.32], "O52": [5.35, 2.55, 10.76], "O53": [3.73, 8.16, 8.2], "Sr67": [1.49, 6.7, 1.48], "Sr69": [2.31, 0.54, 1.82], "Sr70": [1.32, 6.66, 9.23], "Sr74": [10.43, 9.14, 8.52], "Ti87": [4.33, 6.39, 7.88]}}, {"charge": "−1", "unpaired_electrons": 1, "carriers": "on or beside the defect", "lowest_of_the_charges_tried_at_fermi_levels": "above 4.23 eV and below 4.49 eV", "formation_energy_in_hse06_ev": 9.62, "formation_energy_in_r2scan_ev": 9.16, "correction_included_in_hse06_ev": 0.1, "O_atoms_that_moved_over_1.2_angstrom_and_may_have_moved_the_defect": 2, "shortest_new_or_shortened_unbridged_contacts_between_the_films_cations": ["Ti86–Ti103 at 3.57 Å"], "atoms_with_most_spin": [{"atom": "Ti103", "spin": 0.69, "from_where_the_vacancy_was_made_angstrom": 5.8, "bonds": "O at 1.87, O at 1.89, O at 1.92, O at 1.99, Ti at 3.57 Å"}, {"atom": "Ti87", "spin": 0.14, "from_where_the_vacancy_was_made_angstrom": 4.8, "bonds": "O at 1.79, O at 1.81, O at 1.91, O at 1.93, O at 2.46 Å"}], "other_minima": [{"uncorrected_energy_over_this_in_hse06_ev": 0.38, "unpaired_electrons": 3}], "unpaired_electrons_tried_in_either_method": [1, 3], "starts": {"HSE06": 2, "r²SCAN": 45}, "largest_force_ev_per_angstrom": 0.029, "relaxed_positions_of_atoms_that_moved_over_0.15_angstrom": {"O2": [4.66, 2.27, 6.72], "O9": [5.03, 5.03, 6.63], "O14": [4.5, 5.42, 9.39], "O17": [3.27, 9.3, 5.4], "O18": [3.83, 7.15, 0.97], "O24": [8.86, 10.9, 8.95], "O25": [-0.05, 7.71, 6.78], "O33": [7.51, 1.02, 6.25], "O44": [2.63, 3.14, 10.98], "O48": [0.83, 5.14, -0.25], "O52": [5.34, 2.52, 10.74], "O53": [3.65, 8.09, 8.15], "O59": [2.57, 5.83, 7.41], "Sr67": [1.53, 6.7, 1.57], "Sr69": [2.33, 0.55, 1.82], "Sr70": [1.33, 6.64, 9.28], "Sr74": [10.44, 9.14, 8.53], "Sr75": [5.76, 6.79, 10.94], "Sr77": [8.0, 4.26, 4.97], "Sr78": [2.53, 3.68, 6.48], "Ti86": [4.28, 9.17, 6.89], "Ti87": [4.27, 6.29, 7.85], "Ti90": [4.91, 5.94, 2.35], "Ti103": [5.24, 6.2, 5.16]}}, {"charge": "−2", "unpaired_electrons": 2, "carriers": "on or beside the defect", "lowest_of_the_charges_tried_at_fermi_levels": "above 4.49 eV", "formation_energy_in_hse06_ev": 14.11, "formation_energy_in_r2scan_ev": 12.87, "correction_included_in_hse06_ev": 0.41, "O_atoms_that_moved_over_1.2_angstrom_and_may_have_moved_the_defect": 2, "shortest_new_or_shortened_unbridged_contacts_between_the_films_cations": ["Ti86–Ti103 at 3.58 Å"], "atoms_with_most_spin": [{"atom": "Ti84", "spin": 0.73, "from_where_the_vacancy_was_made_angstrom": 1.8, "bonds": "O at 1.86, O at 2.03, O at 2.03, O at 2.04, O at 2.15, O at 2.19 Å"}, {"atom": "Ti103", "spin": 0.7, "from_where_the_vacancy_was_made_angstrom": 5.8, "bonds": "O at 1.87, O at 1.89, O at 1.91, O at 1.99, Ti at 3.58 Å"}, {"atom": "Ti87", "spin": 0.13, "from_where_the_vacancy_was_made_angstrom": 4.8, "bonds": "O at 1.79, O at 1.81, O at 1.92, O at 1.93, O at 2.49 Å"}, {"atom": "Ti88", "spin": 0.11, "from_where_the_vacancy_was_made_angstrom": 3.4, "bonds": "O at 1.74, O at 1.84, O at 1.85, O at 1.93, O at 2.36 Å"}], "other_minima": [{"uncorrected_energy_over_this_in_hse06_ev": 0.52, "unpaired_electrons": 4}, {"uncorrected_energy_over_this_in_hse06_ev": 0.7, "unpaired_electrons": 0}], "unpaired_electrons_tried_in_either_method": [0, 2, 4], "starts": {"HSE06": 3, "r²SCAN": 41}, "largest_force_ev_per_angstrom": 0.04, "relaxed_positions_of_atoms_that_moved_over_0.15_angstrom": {"O2": [4.66, 2.27, 6.72], "O3": [7.22, 2.22, 3.83], "O7": [10.72, 9.17, 10.9], "O9": [5.03, 5.03, 6.62], "O14": [4.54, 5.41, 9.37], "O15": [10.17, 6.55, 8.82], "O17": [3.26, 9.31, 5.39], "O18": [3.84, 7.16, 0.97], "O24": [8.84, 10.89, 8.97], "O25": [0.0, 7.68, 6.85], "O26": [11.37, 4.83, 6.72], "O33": [7.5, 1.0, 6.26], "O37": [-1.6, 1.71, 7.74], "O44": [2.65, 3.08, 10.99], "O48": [0.89, 5.11, -0.39], "O50": [10.23, 3.65, 0.22], "O52": [5.36, 2.52, 10.73], "O53": [3.66, 8.1, 8.16], "O56": [0.62, 10.98, 3.6], "O59": [2.58, 5.84, 7.4], "Sr67": [1.52, 6.68, 1.42], "Sr68": [2.89, 1.21, 9.26], "Sr69": [2.33, 0.57, 1.78], "Sr70": [1.21, 6.67, 9.14], "Sr74": [10.41, 9.12, 8.53], "Sr75": [5.79, 6.79, 10.92], "Sr77": [8.03, 4.27, 4.91], "Sr78": [2.5, 3.69, 6.49], "Ti86": [4.26, 9.17, 6.88], "Ti87": [4.28, 6.3, 7.84], "Ti88": [-0.36, 4.72, 4.98], "Ti90": [4.91, 5.95, 2.34], "Ti100": [10.16, 5.05, 1.39], "Ti103": [5.24, 6.2, 5.15]}}]}